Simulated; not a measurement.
{"formula": "CaCu2Ge2", "space_group": "I4/mmm", "property": "Seebeck coefficient against doping and temperature", "of": {"carriers": "electrons"}, "method": {"name": "Boltzmann equation at a constant relaxation time, on r²SCAN's bands with spin–orbit coupling", "program": "The DFT code and BoltzTraP2 26.3.1", "known_error": "In our tests on six undoped semimetals at 300 K, it had the wrong sign in four, and missed the measured coefficients by 9 to 177 μV/K. In later tests with the DFT code on ScAs and WSi₂, whose bands overlap by over 1 eV, it had the right signs, and missed their small coefficients by up to 7 μV/K. Our only test on a doped crystal whose bands overlap by over 0.1 eV in r²SCAN was Cu₃SbSe₄, which is really a semiconductor, and there it missed measured coefficients by up to 340 μV/K."}, "notes": ["Each mass is that of one parabolic band with as many electrons and the same conductivity or Seebeck coefficient. Those are of the electrons alone, and count the undoped crystal's own among them.", "The values without an axis are for grains of all orientations side by side.", "While one sign of carrier conducts, the coefficient depends on how the relaxation time changes with energy, and not on its length. The second set of values has scattering in proportion to the density of states, which in doped crystals missed measurements by more, nearly always falling short, and sometimes had the wrong sign. Among undoped semimetals it had the measured sign in CoSi, NbP, NbAs, TaAs and ScAs, but on r²SCAN's bands not in Fe₂VAl.", "Doping only moves the Fermi level in the static crystal's bands, which is crude at 10²¹ per cm³. Phonon drag and polarons are left out, and whether the crystal can be so doped or so heated isn't calculated."], "caution": "Some of these results are doubtful; see the notes after them.", "values": {"net_doping_per_cm3": [1e+18, 1e+19, 1e+20, 1e+21], "seebeck_coefficient_microvolt_per_K": {"300 K": [2, 2, 2, 2], "600 K": [4, 4, 4, 4], "900 K": [5, 5, 5, 6]}, "seebeck_coefficient_with_scattering_by_density_of_states_microvolt_per_K": {"300 K": [-2, -2, -1, 0], "600 K": [-3, -3, -3, -1], "900 K": [-5, -5, -5, -3]}, "seebeck_coefficient_by_axis_microvolt_per_K": {"a": {"300 K": [0, 0, 0, 0], "600 K": [0, 0, 0, 0], "900 K": [0, 0, 0, 0]}, "c": {"300 K": [4, 4, 4, 5], "600 K": [8, 8, 8, 10], "900 K": [11, 11, 12, 14]}}, "conductivity_over_relaxation_time_1e18_per_ohm_m_s": {"300 K": [730, 730, 730, 720], "600 K": [730, 730, 720, 710], "900 K": [720, 720, 720, 710]}, "conductivity_over_relaxation_time_by_axis_1e18_per_ohm_m_s": {"a": {"300 K": [610, 610, 610, 610], "600 K": [610, 610, 610, 610], "900 K": [610, 610, 610, 610]}, "c": {"300 K": [970, 970, 960, 930], "600 K": [960, 960, 960, 920], "900 K": [950, 950, 940, 910]}}, "undoped_seebeck_coefficient_microvolt_per_K": {"300 K": 2, "600 K": 4, "900 K": 5}, "undoped_seebeck_coefficient_with_scattering_by_density_of_states_microvolt_per_K": {"300 K": -2, "600 K": -3, "900 K": -6}, "undoped_seebeck_coefficient_by_axis_microvolt_per_K": {"a": {"300 K": 0, "600 K": 0, "900 K": 0}, "c": {"300 K": 4, "600 K": 8, "900 K": 11}}, "undoped_conductivity_over_relaxation_time_1e18_per_ohm_m_s": {"300 K": 730, "600 K": 730, "900 K": 720}, "undoped_conductivity_over_relaxation_time_by_axis_1e18_per_ohm_m_s": {"a": {"300 K": 610, "600 K": 610, "900 K": 610}, "c": {"300 K": 970, "600 K": 960, "900 K": 950}}, "undoped_carriers_of_each_sign_per_cm3": {"300 K": 8.2e+21, "600 K": 8.3e+21, "900 K": 8.3e+21}, "fermi_level_above_the_conduction_band_bottom_eV": {"300 K": [1.65, 1.65, 1.66, 1.71], "600 K": [1.65, 1.65, 1.66, 1.71], "900 K": [1.65, 1.66, 1.66, 1.71]}, "conductivity_mass_in_electron_masses": {"300 K": [0.84, 0.84, 0.84, 0.84], "600 K": [0.84, 0.84, 0.84, 0.85], "900 K": [0.85, 0.85, 0.85, 0.85]}, "seebeck_mass_in_electron_masses": {"300 K": [0.73, 0.73, 0.73, 0.7], "600 K": [0.73, 0.73, 0.73, 0.71], "900 K": [0.72, 0.72, 0.72, 0.69]}, "overlap_of_these_bands_eV": 3.42}, "structure": {"cell": {"a": 4.114, "c": 10.178}, "sites": [["Ca", "2a", 0, 0, 0], ["Cu", "4d", 0, 0.5, 0.25], ["Ge", "4e", 0, 0, 0.3779]], "relaxed_in": "r²SCAN", "starting_structure": "a calculated one from the Materials Project"}, "ground_state": {"method": "r²SCAN", "program": "dft", "energy_above_hull_meV_per_atom": 0, "magnetic_order": "none"}, "notes_on_the_results": {"notes": ["The undoped crystal's own electrons and holes change the coefficient by 10 μV/K or more up to 10²¹ per cm³ at 300 K, up to 10²¹ at 600 K and up to 10²¹ at 900 K, and the second set's often at heavier doping and lower temperature too. Those values, of which some even have their sign reversed, hang on the overlap, and on giving electrons and holes the same relaxation time. r²SCAN can close a real gap.", "The bands have an overlap of 3.42 eV, against an overlap of 3.23 eV without spin–orbit coupling. A narrow gap or an overlap can change much with the method, and these results with it.", "Within 0.3 eV of their bottom, the conduction bands have minima at the zone-boundary point k = (0.5, 0.5, 0.5) (2 valleys) and at a point near k = (0.39, 0.39, 0) (4 valleys, 0.22 eV higher). Here k is in the reciprocal axes of the conventional cell. Valleys with a barrier of under 15 meV between them count as one.", "BoltzTraP2 interpolated the bands from 810 k-points that symmetry leaves distinct, and misses further points in and around the overlap by about 12 meV.", "If the real crystal has a gap, even HSE06 may leave it too narrow or closed, since the structure was relaxed without one, which can move the bonds that set it.", "The undoped values hang on the overlap, and the coefficient above all on the assumption that electrons and holes have the same relaxation time. At 300, 600 and 900 K the two sets disagree even in its sign, so the bands alone don't settle it.", "No doping that was calculated gives the coefficient the carriers' own sign, so they have no power factor."]}, "run_times": {"this_property": ["r²SCAN+SOC single point with band energies, 4 runs (5 atoms, 576 k-points): from 13 s (bands at 60 k-points) to 25 s (bands at 277 k-points) on 16 vCPUs (AMD EPYC), summing to 75 s.", "BoltzTraP2, band interpolation and Boltzmann transport (5 atoms, 10 bands, 810 irreducible k-points): 47 s on 4 vCPUs (AMD EPYC).", "BoltzTraP2, band interpolation and search for valleys (5 atoms, 10 bands, 810 irreducible k-points): 35 s on 4 vCPUs (AMD EPYC).", "Together these used 25 vCPU-minutes."]}}